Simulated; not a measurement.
{"formula": "BaMg3In2", "space_group": "C2/m", "property": "plasma frequency and Fermi velocity", "method": {"name": "r²SCAN", "program": "The DFT code and BoltzTraP2 26.3.1", "known_error": "In our tests on 28 metals, its plasma frequencies missed the measured ones by 13% in the median and were mostly too high, most of all in the magnets Fe and FeSn, at 1.7 and 2.6 times the measured."}, "notes": ["BoltzTraP2 interpolated the bands from 3740 irreducible k-points. The sums over the Fermi surface are at 300 K, without spin–orbit coupling. The plasma frequency is Drude's, unscreened. All electrons are taken to have one mean free path λ, which isn't calculated. Correlations that make electrons heavier are left out."], "structure": {"cell": {"a": 17.861, "b": 4.801, "c": 8.972, "beta": 114.78}, "sites": [["Ba", "4i", 0.1508, 0, 0.0718], ["Mg", "4i", 0.037, 0, 0.3679], ["Mg", "4i", 0.3162, 0, 0.5482], ["Mg", "4i", 0.4091, 0, 0.3303], ["In", "4i", 0.1888, 0, 0.6828], ["In", "4i", 0.4788, 0, 0.8292]], "relaxed_in": "r²SCAN", "starting_structure": "a calculated one from the Alexandria database"}, "values": {"plasma_frequency_eV": 3.39, "rms_fermi_velocity_1e5_m_per_s": 5.06, "resistivity_times_mean_free_path_1e-16_ohm_m2": 23.6, "lowest_plasma_frequency_eV": 2.74, "highest_plasma_frequency_eV": 3.98, "resistivity_times_mean_free_path_along_best_axis_1e-16_ohm_m2": 17.9, "resistivity_times_mean_free_path_along_worst_axis_1e-16_ohm_m2": 32.6}, "ground_state": {"method": "r²SCAN", "program": "dft", "energy_above_hull_meV_per_atom": 16, "magnetic_order": "none"}, "notes_on_the_results": {"notes": ["The plasma frequency is 3.98 eV along b, 3.34 at 8° from a and 2.74 at 8° from the normal to the ab plane, with a root mean square of 3.39. On their own k-mesh, these sums have 0.50 states per eV and atom at the Fermi level.", "The resistivity times λ is 17.9 × 10⁻¹⁶ Ω m² along b, 24.7 at 13° from a and 32.6 at 13° from the normal to the ab plane, with a harmonic mean of 23.6."]}, "run_times": {"this_property": ["r²SCAN single point with band energies, 10 runs (12 atoms, 135 k-points): from 14 s (bands at 72 k-points) to 71 s (bands at 1,870 k-points) on 16 vCPUs (AMD EPYC), summing to 6.2 min.", "BoltzTraP2, band interpolation and Boltzmann transport, 4 runs (12 atoms, 7 bands): from 3 s (72 irreducible k-points) to 10 s (1,334 irreducible k-points) on 4 vCPUs (Intel Xeon), summing to 22 s.", "BoltzTraP2, band interpolation and Boltzmann transport (12 atoms, 7 bands, 3,740 irreducible k-points): 36 s on 32 vCPUs (Intel Xeon).", "Together these used 2.0 vCPU-hours."]}}